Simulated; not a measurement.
{"reaction": "Te(vinyl)Cl → TeCl + vinyl", "what": "Loss of vinyl from chloro(vinyl)tellurium as a radical, in the gas", "ligands": {"vinyl": "vinyl"}, "about": "Each species is calculated as one uncharged molecule in vacuum, in its lowest form found, whatever its form in a real solid, liquid or vapour. Molecules are chosen to fill series, and some have never been made.", "series": ["Loss of vinyl from M(vinyl)Cl as a radical, in the gas", "Loss of X from TeClX as a radical, in the gas", "Loss of vinyl from Te(vinyl)Z as a radical, in the gas"], "method": {"program": "The DFT code, in Gaussian basis sets, with all electrons and scalar relativity (X2C).", "structures": "Shapes, conformers and spins were searched with the learned potential OrbMol-v2. The lowest few of each spin were then relaxed in PBE0-D3(BJ), which also gave the harmonic vibrations. That used x2c-TZVPPall on C and H, and the energies' basis on other atoms.", "energies": "Single points on those structures, each with a search for lower electronic states, in x2c-TZVPPall (quadruple zeta from K on) with added diffuse functions, and with no counterpoise correction. Open shells are unrestricted, and so is a singlet where that lowers it. Each species has the spin that is lowest in ωB97M-V, which is the main method. ωB97M(2) is a double hybrid.", "CCSD(T)": "On restricted Hartree–Fock orbitals, in x2c-TZVPPall, plus MP2's change on going to x2c-QZVPPall with added diffuse functions. Hf to Hg instead have cc-pwCVTZ-PP and cc-pwCVQZ-PP, with core potentials. The valence is correlated, with any shells just under it, and the rest is frozen. It isn't extrapolated to a complete basis.", "thermal_terms": "An ideal gas at 1 bar, of rigid rotors with PBE0-D3(BJ)'s unscaled harmonic vibrations. The entropy of modes under about 100 cm⁻¹ is damped by Grimme's formula. Only one conformer counts, so entropies and free energies of floppy molecules are rough. All the methods share these terms, and the spin–orbit shift.", "charges_and_bond_orders": "Intrinsic charges and spin populations come from the DFT code's own form of intrinsic atomic orbitals, and bond orders are Wiberg–Mayer indices in similar orbitals.", "spin_orbit_coupling": "Its shift is that of self-consistent two-component PBE0, in a triple-zeta basis with spin–orbit core potentials on heavy atoms. A light degenerate radical has its first-order lowering instead, and a free F, Cl or Br atom has its hydride's shift plus that lowering (an atom's from the DFT code's built-in PBE atom)."}, "check_against_measurements": "This reaction counts as unchecked, as the check had too few cases like it. On 36 measured main-group bond enthalpies (nearly all to H, halogens or alkyls, and none of them to Ga or In), ωB97M-V is off by a mean of 10 kJ/mol (3.1%), and passes the marks that were set beforehand.", "check_of_the_search": "Of 139 random reactions that were searched again, with 2.5 times the effort and other random starts, 0 of 263 species and 2 of 32 saddles came out over 4 kJ/mol lower. The largest fall in a barrier was 41 kJ/mol (13%). The reaction enthalpies moved by a mean of 0.1 kJ/mol (0.04%). That leaves out 1 whose repeat hadn't ended.", "doubts": ["TeCl has a degenerate ground state, whose spin–orbit lowering (about 22 kJ/mol to first order) is treated only roughly, and may be missed in part or wholly. Every method shares that error."], "products_less_reactants": {"enthalpy_at_298_K_kJ_per_mol": {"ωB97M-V": 251.3, "PBE0-D3(BJ)": 253.8, "r²SCAN-D4": 239.6, "ωB97M(2)": 261.8, "CCSD(T)": 257.6}, "agreement": "The 5 values agree on its sign. They span 22 kJ/mol, or 9% of ωB97M-V's.", "its_parts_kJ_per_mol": {"ωB97M-V electronic energy": 287.8, "spin–orbit shift": -25.8, "PBE0-D3(BJ) zero-point energy": -14.0, "heating to 298 K": 3.3}, "PBE0-D3(BJ)_entropy_at_298_K_J_per_mol_K": 158, "ωB97M-V_Gibbs_energy_at_1_bar_kJ_per_mol": {"298 K": 204, "500 K": 172, "700 K": 140}, "D3(BJ)_dispersion's_part_of_PBE0's_value_kJ_per_mol": 9.5}, "the_broken_bond_in_PBE0-D3(BJ)": {"ligand": "vinyl", "distances_Å": {"Te–C": 2.083}, "bond_order": 1.01, "relaxed_force_constant_N_per_m": 236, "ligand's_intrinsic_charge_e": -0.2, "ligand's_Bader_charge_e": -0.27, "electronic_energy_to_part_the_unrelaxed_fragments_kJ_per_mol": 301, "their_relaxation_afterwards_kJ_per_mol": {"the rest": 0, "the ligand": -12}}, "ceilings_on_the_rate": {"method": "A rough ceiling, as no path was searched: the equilibrium constant, times the rate at which the two products would rejoin if every collision of hard spheres 5 Å across did so, and at most kT/h. A barrier to rejoining, a change of spin or the need to line up makes the real rate lower, perhaps by powers of ten. It's the forward rate alone, in the high-pressure limit, so a small molecule at a reactor's pressure can be far slower, and a surface far faster. The rates aren't checked against measurements, and an error of 10 kJ/mol changes one 8-fold at 300 °C. The methods share their entropies, whose error can be tenfold too, and isn't in the spread.", "200 °C": {"log10_of_the_rate_per_s": {"ωB97M-V": -9.6, "PBE0-D3(BJ)": -9.8, "r²SCAN-D4": -8.3, "ωB97M(2)": -10.7, "CCSD(T)": -10.3}, "spread_across_methods_in_powers_of_ten": 2.5, "in_ωB97M-V": {"set_by": "the products' parting", "ΔH_kJ_per_mol": 251, "log10_of_the_prefactor_of_exp(−ΔH/RT)_per_s": 18.1}}, "300 °C": {"log10_of_the_rate_per_s": {"ωB97M-V": -4.8, "PBE0-D3(BJ)": -5.0, "r²SCAN-D4": -3.7, "ωB97M(2)": -5.7, "CCSD(T)": -5.3}, "spread_across_methods_in_powers_of_ten": 2.0, "in_ωB97M-V": {"set_by": "the products' parting", "ΔH_kJ_per_mol": 250, "log10_of_the_prefactor_of_exp(−ΔH/RT)_per_s": 18.0}}, "400 °C": {"log10_of_the_rate_per_s": {"ωB97M-V": -1.4, "PBE0-D3(BJ)": -1.6, "r²SCAN-D4": -0.5, "ωB97M(2)": -2.2, "CCSD(T)": -1.9}, "spread_across_methods_in_powers_of_ten": 1.7, "in_ωB97M-V": {"set_by": "the products' parting", "ΔH_kJ_per_mol": 250, "log10_of_the_prefactor_of_exp(−ΔH/RT)_per_s": 18.0}}}, "species": [{"species": "Te(vinyl)Cl", "name": "chloro(vinyl)tellurium", "formula": "C2H3ClTe", "spin": "singlet", "starts_relaxed": {"by the learned potential": 32, "by DFT, until clearly higher": 4}, "in_PBE0-D3(BJ)": {"bonds_to_the_centre": [{"ligand": "vinyl", "count": 1, "distances_Å": {"Te–C": 2.083}, "bond_order": 1.01, "relaxed_force_constant_N_per_m": 236, "ligand's_intrinsic_charge_e": -0.2}, {"ligand": "Cl", "count": 1, "distances_Å": {"Te–Cl": 2.327}, "bond_order": 0.89, "relaxed_force_constant_N_per_m": 238, "ligand's_intrinsic_charge_e": -0.32}], "angles_degrees": {"C–Te–Cl": [97]}, "centre's_charge_e": {"intrinsic": 0.51, "Bader": 0.74}, "dipole_moment_D": 1.92, "highest_filled_level_eV": -6.21, "orbital_gap_eV": 3.85, "zero_point_energy_kJ_per_mol": 112.6, "entropy_at_298_K_J_per_mol_K": 329, "strongest_harmonic_infrared_bands_[cm⁻¹,km/mol]": [[382, 24], [524, 28], [939, 25], [980, 23], [1655, 35]], "atoms_Å": "Te 0.000 0.000 0.000; C -0.438 2.901 0.887; C -0.880 1.880 0.171; H -0.985 3.837 0.896; H 0.468 2.846 1.478; H -1.790 1.944 -0.420; Cl 1.818 0.420 1.390"}}, {"species": "TeCl", "name": "tellurium monochloride", "formula": "ClTe", "spin": "doublet", "⟨S²⟩_in_ωB97M-V": 0.753, "starts_relaxed": {"by the learned potential": 8, "by DFT, until clearly higher": 1}, "in_PBE0-D3(BJ)": {"bonds_to_the_centre": [{"ligand": "Cl", "count": 1, "distances_Å": {"Te–Cl": 2.31}, "bond_order": 1.04, "relaxed_force_constant_N_per_m": 254, "ligand's_intrinsic_charge_e": -0.27}], "centre's_charge_e": {"intrinsic": 0.27, "Bader": 0.44}, "centre's_intrinsic_spin_population": 0.92, "dipole_moment_D": 1.35, "highest_filled_level_eV": -6.43, "orbital_gap_eV": 2.1, "zero_point_energy_kJ_per_mol": 2.4, "entropy_at_298_K_J_per_mol_K": 253, "strongest_harmonic_infrared_bands_[cm⁻¹,km/mol]": [[394, 27]], "atoms_Å": "Te 0.000 0.000 0.000; Cl -0.025 -2.109 0.943"}}, {"species": "vinyl", "name": "vinyl radical", "formula": "C2H3", "smiles": "[CH]=C", "spin": "doublet", "⟨S²⟩_in_ωB97M-V": 0.762}], "run_times": ["search over shapes, conformers and spins, with the learned potential OrbMol-v2, 3 runs (2 to 7 atoms): 8 to 34 s each on 4 vCPUs (AMD EPYC).", "PBE0-D3(BJ) relaxations and vibrations, in the DFT code, 3 runs (2 to 7 atoms): 19 to 248 s each on 4 vCPUs (AMD EPYC).", "single points in four functionals, with PBE0's charges and bond orders, in the DFT code, 3 runs (2 to 7 atoms): 16 to 97 s each on 4 vCPUs (AMD EPYC).", "PBE0 single points without and with spin–orbit coupling, in the DFT code, 3 runs (2 to 7 atoms): 5 to 13 s each on 4 vCPUs (AMD EPYC).", "CCSD(T) in a triple-zeta basis, and MP2 in a quadruple-zeta one, in the DFT code (7 atoms): 27 s on 8 vCPUs (AMD EPYC).", "CCSD(T) in a triple-zeta basis, and MP2 in a quadruple-zeta one, in the DFT code, 2 runs (2 to 5 atoms): 8 to 16 s each on 4 vCPUs (AMD EPYC).", "PBE0-D3(BJ) single points of the two unrelaxed fragments, in the DFT code (2 atoms): 12 s on 4 vCPUs (AMD EPYC)."]}